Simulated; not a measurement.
{"material": "amorphous Hf₀.₈Zr₀.₂O₂ on Si", "family": "amorphous oxides melted in DFT on cubic channels", "design": {"channel": "Si", "host": "Hf", "guest": "Zr", "share": 0.2, "nitrogen": 0}, "what": "band alignment of amorphous Hf₀.₈Zr₀.₂O₂ and Si(001), as the mean of 4 stacks", "method": "A stack is periodic, with two abrupt interfaces on Si(001), and has no native oxide, interlayer, hydrogen or fixed charge. The insulator has just enough extra anions to take the electrons of the faces' cut bonds. The insulator was first melted and quenched between the faces by the learned potential PET-MAD. It was melted again by Langevin dynamics in r²SCAN (420 eV, Γ point, steps of 3 fs, every mass set to 25 u), for 3.6 ps at 4500 K, and cooled over 8.1 ps. The channel was held as the potential had left it, and its outer three planes were freed below 1100 K. Then r²SCAN relaxed it for up to about eight steps at one k-point, with the channel's inner planes held, and lined up the two sides by the potentials at their atoms. The insulator's edges are medians over 6 cells of the glass alone, which PET-MAD quenched and r²SCAN relaxed. They are from PBE0 with 1/ε∞ of exact exchange, in one snapshot of PET-MAD's zero-point and 300 K vibrations. The channel's edges are HSE06's at r²SCAN's lattice, with the valence edge raised as spin–orbit coupling raises r²SCAN's. The code is our DFT code, but for the channel's lattice and spin–orbit shift and the glass's ε∞, which are VASP's. The optical permittivity is from r²SCAN in VASP.", "check_against_measurements": {"summary": "This method failed its check, on eight pairs whose measured values were already known, all by internal photoemission in one group. The insulator's conduction edge over the channel's valence edge was 0.46 eV off about its mean miss (root mean square), where 0.35 was asked. The same stacks gave about 0.6 without the DFT melt, and one value for every pair would give 0.22. The edge lay 0.4 eV too low on silicon, on average, with ZrO₂'s 0.9 eV too low, and 0.4 eV too high on Ge and GaAs. Barriers for holes weren't scored. The channel's gap, which the barrier for electrons subtracts, is unchecked, as are the density, the permittivity and the bonds.", "properties": {}}, "caveats": ["The channel's faces keep much of the shape that the potential gave them. In trials, about three quarters of silicon's bonds to the insulator outlasted the DFT melt, and a third of Ge's and GaAs's. A silica-rich glass may melt only in part, as half or more of a silica layer's bonds outlasted it too.", "A stack has a gap if r²SCAN gives it over 0.3 eV at its one k-point. The others are averaged in, and the mean is unsound if they are the majority.", "By our own rule, a cell is partly crystallised if its cations' strongest Bragg peak is over half a perfect crystal's. Glassy ones have 0.15 to 0.4 of it, and some lie between.", "The hybrid's gaps of these glasses can miss those of real films by about 2 eV either way. Silica's is 9.9 eV against a measured 8.9 (Afanas'ev and Stesmans, 2000)."], "against_photoemission": "This very pair wasn't compared. In the check's HfO₂ on Si, the insulator's conduction edge over the channel's valence edge is 0.22 eV below the median of 3 series of measurements (whose values span 0.1 eV), and the barrier for holes is 0.84 eV above the median of 6 series of measurements (whose values span 0.6 eV). In the check's Hf₀.₉Si₀.₁O₂ on Si, without the DFT melt, the insulator's conduction edge over the channel's valence edge is 0.25 eV below one group's measured value, and the barrier for holes is 0.63 eV above one group's measured value. This design may miss by another amount.", "percent_of_stacks_with_a_gap": 100.0, "channel_gap_ev": 1.117, "values": {"electron_barrier_ev": 1.393, "hole_barrier_ev": 3.556, "insulator_gap_ev": 6.066, "density_g_cm3": 8.292, "optical_permittivity": 4.254}, "standard_errors_of_sampling": {"electron_barrier_ev": 0.087, "hole_barrier_ev": 0.077, "insulator_gap_ev": 0.09, "density_g_cm3": 0.069, "optical_permittivity": 0.045}, "standard_deviation_between_stacks_ev": 0.132, "with_the_glass_edges_from": {"r2scan": {"electron_barrier_ev": 0.748, "hole_barrier_ev": 2.686}, "hse06": {"electron_barrier_ev": 1.154, "hole_barrier_ev": 3.387}, "dielectric_dependent_pbe0_at_rest": {"electron_barrier_ev": 1.481, "hole_barrier_ev": 3.714}}, "partly_crystallised_but_counted_with_the_rest": {"stacks": "0 of 4", "cells_of_the_glass": "0 of 6"}, "without_the_dft_melt": {"electron_barrier_ev": 1.37, "hole_barrier_ev": 3.58}, "definitions": "The barrier for holes is the channel's valence edge less the insulator's, and that for electrons is the insulator's conduction edge less the channel's. By our own rule, the glass's valence edge passes over one filled level for every 20 anions, which in oxides usually puts it 0.2 to 0.7 eV under the highest, and with nitrogen can put it further. Its conduction edge passes over up to as many empty levels that are spread over fewer than ten atoms.", "run_times": ["r²SCAN and HSE06 on the channel's crystal in our DFT code (8 atoms): 26 s on 16 vCPUs (Intel Xeon).", "melt, quench and vibrations of the glass with PET-MAD, 6 runs (105 atoms): 1,433 to 2,146 s each on 4 vCPUs (AMD EPYC).", "r²SCAN relaxation of the glass in our DFT code, 6 runs (105 atoms): 159 to 619 s each on 16 vCPUs (AMD EPYC, Intel Xeon).", "levels of the glass in our DFT code, once with HSE06 and twice with dielectric-dependent PBE0, 6 runs (105 atoms): 418 to 557 s each on 16 vCPUs (AMD EPYC).", "melt and quench of the insulator on the channel with PET-MAD, 4 runs (209 atoms): 615 to 1,615 s each on 16 vCPUs (AMD EPYC, Intel Xeon).", "r²SCAN dynamics of the stack in our DFT code, 156 runs (209 atoms): 478 to 2,269 s each on 16 vCPUs (AMD EPYC, Intel Xeon).", "r²SCAN relaxation of the stack in our DFT code, 8 runs (209 atoms): 127 to 247 s each on 16 vCPUs (AMD EPYC, Intel Xeon)."]}